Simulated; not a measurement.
{"material": "amorphous SiO₂/largely crystalline HfO₂ with an oxide layer of 75% Rb and 25% Ti", "family": "dipole layers between amorphous silica and largely crystalline hafnia", "design": {"dopant": "Ti", "codopant": "Rb", "share": 75}, "added_cations_1e14_per_cm2": {"Rb": 5.44, "Ti": 1.81}, "method": "Learned potentials made this structure. NEP89 quenched the two films, and PET-MAD relaxed them, and then, with every mass set to 25 u, melted the middle of the stack at 5000 K, held it at 3200 K for 4.5 ps, cooled it to 1400 K in 9 ps and then to 100 K, and relaxed it. r²SCAN at 500 eV (PAW, Γ point, dipole correction) then relaxed it for up to 12 steps, towards 0.12 eV/Å. Atoms tagged 0 stayed where the potentials put them, and those tagged 2 moved as one body. The undoped stacks' and crystalline oxides' values were calculated beforehand in the DFT code, with the same PAW files. A threshold shift is the vacuum step of a blank, which is the same stack with a layer of HfO₂, less this stack's.", "check_against_measurements": "This method missed its check: for six elements, differences between mean shifts were 0.32 V off, where 0.25 was allowed and predicting no change gives 0.44. That supports a large change's direction, and not its size. The other quantities are unchecked. No measured shift was compared for Rb. Measured with Ti alone, in other stacks: about +0.25 V for 1 nm of its oxide (Maeng et al., Applied Physics Letters 96, 082905, 2010).", "limits": "There is no silicon channel, gate metal or fixed charge, and the layer was put at the interface by hand. The potentials have no explicit long-range electrostatics. PET-MAD's energies favour large dipoles more than r²SCAN's do, so it probably exaggerates differences between layers. The slab's free faces can set its gap. The melt's height is fixed by an assumed volume for each oxide, which the added thickness mostly repeats.", "note": "This is one small glass. Its step scatters from glass to glass by 0.6 to 1.2 V, depending on the layer, so only the mean of many is a prediction. A state's shares are as the DFT code divides it among the atoms, and another division would give other shares.", "zero_of_the_shifts": "The blank only adds HfO₂ to HfO₂, which should shift nothing, yet its vacuum step lies 0.26 ± 0.05 V from that of the stack with no layer, for an unknown cause. So the zero of these shifts is unsure by about that much, and those from the blank were mostly more negative than the measured ones.", "threshold_shift_of_all_cells_V": {"mean": -1.564, "standard_error": 0.106, "cells": 126, "mean_from_the_stack_with_no_layer": -1.302}, "r2SCAN": {"vacuum_step_hafnia_less_silica_eV": -0.91, "slab_gap_eV": 4.073, "highest_filled_state_shares": {"Si": 0.0, "O": 0.93, "Hf": 0.04, "Rb": 0.0, "Ti": 0.02}, "lowest_empty_state_shares": {"Si": 0.0, "O": 0.26, "Hf": 0.16, "Rb": 0.0, "Ti": 0.58}, "threshold_shift_V": -0.873, "largest_force_left_eV_per_angstrom": 0.116, "dopants": {"Rb": {"effective_coordination_number": 5.3, "oxygen_bond_angstrom": 2.904, "share_of_its_oxygens_on_Si": 0.57, "share_of_its_oxygens_on_Hf": 0.48}, "Ti": {"effective_coordination_number": 4.24, "oxygen_bond_angstrom": 1.859, "share_of_its_oxygens_on_Si": 0.22, "share_of_its_oxygens_on_Hf": 0.78}}, "Si_O_Si_bridges": 45, "oxygens_on_one_Si": 6, "O_O_bonds": 0}, "structure_from_the_learned_potentials": {"cell_angstrom": [10.5, 10.5, 30.0], "elements": "Si Si Si O O Si O Si O O O O O Si O Si O Si O O O Si O O Si O O O O O Si Si Si O Si Si O Si O O O O Si O Si O O O O O Si Si O O O Si Si O O O Si O O Si O O O O O O O O O O Hf O Hf Hf Hf O O Hf O O O O O O Hf Hf O Hf Hf O O Hf Hf O O Hf Hf Hf O O O Hf O Hf O Hf Hf O O O O O Hf O O Hf O O O O O O O O O O Hf O O O O O Hf O O Hf O O O Hf O Rb Rb Rb O O O Ti Rb O Rb O Rb O Ti", "tags": "011111111000010101011101111100100011001111100111110000000001000010010111211122221121122112212122121221212111221211121122111121211211222121222221111111111111111", "positions_angstrom": [[6.223, 4.49, 6.864], [6.764, 4.507, 9.857], [8.489, 2.393, 10.699], [4.718, 3.917, 17.272], [10.348, 9.563, 11.693], [0.882, 5.692, 11.275], [0.956, 4.967, 9.764], [10.442, 0.69, 12.162], [2.185, 6.722, 11.241], [4.187, 0.811, 6.213], [7.568, 8.087, 6.315], [6.368, 3.982, 8.391], [7.666, 4.291, 6.116], [6.96, 5.393, 13.985], [9.73, 7.758, 7.796], [5.676, 0.351, 11.932], [4.166, 2.169, 8.407], [5.58, 2.391, 14.4], [9.373, 4.705, 8.05], [9.037, 1.558, 11.972], [5.518, 9.434, 12.676], [5.24, 8.206, 13.727], [4.89, 8.663, 6.668], [3.693, 7.799, 13.211], [8.376, 6.275, 11.35], [5.603, 5.594, 10.248], [7.27, 7.492, 11.178], [7.028, 0.118, 11.073], [3.679, 10.112, 8.506], [10.27, 10.38, 7.523], [7.504, 0.166, 9.521], [9.988, 9.17, 8.537], [6.169, 7.696, 7.124], [6.127, 0.39, 8.688], [5.982, 7.213, 10.194], [3.247, 7.858, 11.61], [9.416, 6.224, 5.766], [9.2, 7.764, 6.261], [9.695, 3.393, 10.399], [2.52, 9.279, 11.353], [5.962, 6.737, 13.725], [5.603, 1.6, 12.932], [1.142, 9.753, 10.663], [8.571, 9.499, 9.214], [10.389, 3.931, 9.062], [4.587, 7.853, 10.692], [8.373, 1.514, 9.351], [8.08, 5.433, 9.987], [1.085, 4.723, 12.495], [6.379, 1.465, 15.448], [9.216, 4.729, 6.42], [3.746, 9.859, 6.886], [6.428, 7.874, 8.747], [5.076, 3.48, 6.258], [2.205, 9.547, 6.346], [0.645, 10.102, 6.19], [0.906, 2.618, 6.521], [0.977, 9.071, 9.157], [0.717, 1.18, 5.718], [7.06, 3.209, 10.82], [3.995, 2.358, 6.787], [5.842, 6.102, 6.825], [2.51, 2.918, 6.395], [4.596, 0.791, 9.169], [4.536, 0.765, 10.781], [0.59, 2.769, 8.141], [10.373, 3.712, 5.844], [1.017, 0.9, 10.819], [10.183, 8.895, 5.495], [9.963, 6.581, 11.364], [4.02, 2.522, 14.89], [7.907, 5.382, 12.619], [9.734, 4.74, 22.683], [5.437, 8.934, 15.145], [3.5, 2.441, 16.88], [7.893, 5.542, 15.226], [0.985, 0.605, 22.976], [6.234, 8.514, 24.073], [2.73, 3.267, 24.075], [6.234, 9.987, 22.684], [4.399, 0.913, 20.829], [9.451, 7.491, 20.295], [6.234, 2.015, 22.49], [2.644, 1.292, 18.676], [4.32, 0.596, 16.997], [4.482, 1.97, 24.448], [0.984, 1.975, 24.448], [4.585, 3.424, 20.185], [6.275, 2.239, 20.458], [9.734, 3.269, 24.075], [2.735, 9.99, 22.689], [8.118, 10.351, 19.022], [6.231, 3.266, 24.075], [4.783, 8.684, 20.396], [0.984, 7.223, 24.449], [9.737, 8.518, 24.077], [1.111, 7.31, 18.106], [2.734, 2.018, 22.49], [7.976, 6.204, 20.9], [4.484, 0.604, 22.975], [4.482, 5.852, 22.968], [4.361, 10.298, 19.046], [6.237, 7.264, 22.486], [3.045, 6.63, 18.683], [7.98, 1.971, 24.446], [0.908, 10.489, 18.866], [4.426, 6.097, 20.862], [2.587, 2.457, 20.422], [7.985, 7.221, 24.442], [0.983, 5.857, 22.972], [6.259, 7.203, 20.297], [0.98, 4.418, 24.502], [6.271, 0.948, 18.924], [1.079, 0.909, 20.762], [2.502, 3.855, 18.683], [4.482, 4.412, 24.496], [9.724, 2.579, 20.292], [1.021, 7.079, 20.343], [9.74, 2.02, 22.491], [2.735, 8.516, 24.075], [7.652, 8.572, 19.862], [7.867, 3.366, 20.208], [0.953, 3.488, 20.831], [8.008, 0.865, 20.86], [7.982, 4.413, 24.497], [6.023, 6.018, 18.76], [9.736, 9.99, 22.688], [9.984, 9.359, 19.698], [9.718, 6.888, 18.453], [6.233, 4.737, 22.683], [3.042, 7.634, 20.469], [5.48, 9.118, 17.884], [4.485, 7.219, 24.442], [2.733, 7.267, 22.488], [9.745, 7.269, 22.489], [7.754, 10.069, 17.041], [7.983, 5.852, 22.971], [2.516, 9.246, 19.36], [2.731, 4.74, 22.686], [7.984, 0.602, 22.975], [4.486, 9.66, 24.5], [7.983, 9.662, 24.501], [0.986, 9.666, 24.505], [4.331, 5.018, 18.902], [1.587, 2.909, 16.358], [7.58, 4.036, 17.388], [2.966, 5.247, 14.527], [8.981, 7.918, 15.726], [6.101, 3.951, 14.044], [1.139, 5.8, 16.802], [0.543, 0.984, 13.564], [1.03, 4.128, 17.6], [2.365, 10.098, 14.889], [0.914, 9.112, 17.285], [2.866, 2.998, 11.322], [10.11, 3.74, 18.546], [9.884, 3.427, 14.218], [9.709, 1.186, 18.725], [5.995, 10.179, 16.48]]}, "structure_after_r2SCAN": {"cell_angstrom": [10.5, 10.5, 30.0], "elements": "Si Si Si O O Si O Si O O O O O Si O Si O Si O O O Si O O Si O O O O O Si Si Si O Si Si O Si O O O O Si O Si O O O O O Si Si O O O Si Si O O O Si O O Si O O O O O O O O O O Hf O Hf Hf Hf O O Hf O O O O O O Hf Hf O Hf Hf O O Hf Hf O O Hf Hf Hf O O O Hf O Hf O Hf Hf O O O O O Hf O O Hf O O O O O O O O O O Hf O O O O O Hf O O Hf O O O Hf O Rb Rb Rb O O O Ti Rb O Rb O Rb O Ti", "tags": "011111111000010101011101111100100011001111100111110000000001000010010111211122221121122112212122121221212111221211121122111121211211222121222221111111111111111", "positions_angstrom": [[6.223, 4.49, 6.864], [6.756, 4.532, 9.852], [8.481, 2.409, 10.684], [4.45, 4.294, 17.142], [10.432, 9.652, 11.744], [0.878, 5.761, 11.222], [0.941, 4.999, 9.741], [10.506, 0.807, 12.082], [2.16, 6.82, 11.208], [4.187, 0.811, 6.213], [7.568, 8.087, 6.315], [6.368, 3.982, 8.391], [7.666, 4.291, 6.116], [6.947, 5.543, 13.926], [9.73, 7.758, 7.796], [5.687, 0.456, 11.92], [4.166, 2.169, 8.407], [5.499, 2.594, 14.318], [9.373, 4.705, 8.05], [9.046, 1.575, 11.956], [5.531, 9.549, 12.674], [5.2, 8.342, 13.722], [4.89, 8.663, 6.668], [3.671, 7.917, 13.174], [8.38, 6.339, 11.291], [5.603, 5.62, 10.257], [7.276, 7.553, 11.146], [7.041, 0.203, 11.071], [3.679, 10.112, 8.506], [10.27, 10.38, 7.523], [7.511, 0.186, 9.513], [9.988, 9.17, 8.537], [6.169, 7.696, 7.124], [6.127, 0.39, 8.688], [5.979, 7.236, 10.191], [3.243, 7.94, 11.569], [9.416, 6.224, 5.766], [9.2, 7.764, 6.261], [9.686, 3.413, 10.398], [2.558, 9.378, 11.296], [5.969, 6.903, 13.703], [5.585, 1.732, 12.89], [1.159, 9.809, 10.627], [8.571, 9.499, 9.214], [10.389, 3.931, 9.062], [4.596, 7.9, 10.682], [8.382, 1.532, 9.33], [8.066, 5.47, 9.952], [1.041, 4.838, 12.482], [6.242, 1.706, 15.423], [9.216, 4.729, 6.42], [3.746, 9.859, 6.886], [6.428, 7.874, 8.747], [5.076, 3.48, 6.258], [2.205, 9.547, 6.346], [0.645, 10.102, 6.19], [0.906, 2.618, 6.521], [0.977, 9.071, 9.157], [0.717, 1.18, 5.718], [7.063, 3.234, 10.812], [3.995, 2.358, 6.787], [5.842, 6.102, 6.825], [2.51, 2.918, 6.395], [4.596, 0.791, 9.169], [4.537, 0.81, 10.776], [0.59, 2.769, 8.141], [10.373, 3.712, 5.844], [0.987, 0.952, 10.673], [10.183, 8.895, 5.495], [9.961, 6.664, 11.274], [3.919, 2.768, 14.73], [7.893, 5.47, 12.568], [9.497, 5.217, 22.563], [5.307, 9.085, 15.143], [3.33, 2.755, 16.709], [7.897, 5.684, 15.153], [0.748, 1.082, 22.856], [5.997, 8.99, 23.953], [2.493, 3.744, 23.955], [5.997, 10.464, 22.564], [4.168, 1.376, 20.712], [9.22, 7.923, 20.184], [5.996, 2.492, 22.37], [2.448, 1.752, 18.539], [4.098, 0.882, 16.879], [4.245, 2.447, 24.328], [0.747, 2.452, 24.328], [4.38, 3.874, 20.049], [6.063, 2.686, 20.337], [9.497, 3.746, 23.956], [2.498, 10.467, 22.57], [7.912, 10.786, 18.933], [5.994, 3.742, 23.955], [4.538, 9.137, 20.322], [0.747, 7.7, 24.329], [9.5, 8.994, 23.957], [0.876, 7.714, 18.0], [2.497, 2.494, 22.37], [7.724, 6.657, 20.777], [4.247, 1.08, 22.855], [4.244, 6.328, 22.849], [4.136, 10.723, 18.972], [6.0, 7.74, 22.366], [2.83, 7.093, 18.552], [7.743, 2.447, 24.327], [0.69, 10.925, 18.732], [4.192, 6.541, 20.73], [2.358, 2.929, 20.301], [7.748, 7.697, 24.322], [0.746, 6.333, 22.853], [6.024, 7.662, 20.156], [0.743, 4.894, 24.382], [6.052, 1.382, 18.805], [0.836, 1.387, 20.614], [2.234, 4.362, 18.644], [4.245, 4.888, 24.376], [9.523, 3.008, 20.178], [0.792, 7.505, 20.227], [9.503, 2.496, 22.372], [2.498, 8.992, 23.955], [7.443, 9.022, 19.787], [7.663, 3.801, 20.104], [0.717, 3.943, 20.738], [7.78, 1.312, 20.748], [7.745, 4.89, 24.378], [5.782, 6.462, 18.618], [9.499, 10.467, 22.569], [9.782, 9.786, 19.571], [9.48, 7.298, 18.345], [5.996, 5.214, 22.563], [2.808, 8.072, 20.352], [5.286, 9.469, 17.88], [4.248, 7.695, 24.322], [2.496, 7.744, 22.368], [9.508, 7.746, 22.369], [7.559, 10.374, 16.98], [7.746, 6.329, 22.851], [2.282, 9.708, 19.28], [2.494, 5.216, 22.567], [7.747, 1.078, 22.856], [4.249, 10.137, 24.38], [7.745, 10.139, 24.381], [0.749, 10.142, 24.385], [4.1, 5.458, 18.767], [1.46, 3.31, 16.222], [7.352, 4.417, 17.355], [2.834, 5.523, 14.492], [8.689, 8.176, 15.698], [6.052, 4.13, 13.964], [0.94, 6.22, 16.683], [0.739, 1.244, 13.381], [0.846, 4.536, 17.465], [2.279, 10.14, 14.839], [0.713, 9.517, 17.174], [2.77, 2.823, 11.876], [9.929, 4.128, 18.401], [9.787, 3.524, 14.187], [9.483, 1.607, 18.588], [5.811, 10.442, 16.432]]}, "run_times": ["melt and quench of 2 cells with the learned potential PET-MAD, 64 runs (159 atoms): 2,963 to 5,869 s each on 4 vCPUs (AMD EPYC, Intel Xeon).", "r²SCAN relaxation, 126 runs (159 atoms): 98 to 1,283 s each on 16 vCPUs (AMD EPYC, Intel Xeon).", "HSE06 single point, 4 runs (159 atoms): 597 to 708 s each on 16 vCPUs (AMD EPYC)."]}